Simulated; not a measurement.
{"formula": "CaMg3In2", "space_group": "C2/m", "property": "orbital make-up of the electronic states", "method": {"name": "r²SCAN, with Löwdin's projections of the states", "program": "our DFT code", "known_error": "In our tests on 61 crystals, our DFT code and VASP agreed within 0.05 eV on a centre and 1 point on a share nine times in ten, but another choice of orbitals often changes a share by 10 to 60% of itself, and typically moves a centre by 0.1 eV, or by 0.3 for an early metal's d and 0.7 for a metal's p."}, "notes": ["Our DFT code projects the states on free atoms' orbitals, made orthogonal by Löwdin's method, and our own script averages over energy, so counts and shares are approximate.", "A shell's centre is the mean energy of the middle 80% of its filled states, over all its element's atoms, and its marks are the means around their 10% and 90% points. Its count includes its share of the bonds, so a formally empty shell has one too.", "Energies are from the Fermi level, and states are counted down to −17 eV. A shell may have gaps between its marks, so its centre is a mean and needn't be a level. Weight in a distant band can pull a mark far out, and the centre too.", "Densities of states are of both spins, and are converged to about 5%, except beside narrow peaks and in dips. Those at the Fermi level are averaged over about 0.1 eV, so beside a steep edge they take in its tail.", "The rest of the states lies in shells that aren't named, such as most elements' outer s, or in no orbital, as between the atoms. Most metals' empty p shells aren't projected on, so their neighbours' counts and shares take in part of that weight.", "The empty d shell of Ca is projected on for the shares, and not for the counts.", "The d shell of Ca is wide enough to take in part of the neighbours' states, so its weight at the Fermi level can be too high.", "These states are calculated without spin–orbit coupling, which would split In 5p."], "values": {"filled_shells": {"In 5s": {"electrons_per_atom": 1.5, "centre_eV": -5.72, "lower_mark_eV": -7.7, "upper_mark_eV": -2.0}, "In 5p": {"electrons_per_atom": 3.4, "centre_eV": -2.28, "lower_mark_eV": -5.1, "upper_mark_eV": -0.6}}, "states_at_the_fermi_level_per_eV_per_atom": 0.34, "mean_states_per_eV_per_atom_in_ranges_from_the_fermi_level": {"−1.5 to 0 eV": 0.4, "−0.3 to 0 eV": 0.31, "0 to 0.3 eV": 0.4, "0 to 1.5 eV": 0.43}, "shares_at_the_fermi_level_percent": {"In 5p": 36, "Ca 3d": 21, "In 5s": 6, "the rest": 37}, "states_at_the_fermi_level_per_eV_per_atom_of_its_element": {"Ca 3d": 0.43, "In 5s": 0.067, "In 5p": 0.37}}, "structure": {"cell": {"a": 15.191, "b": 4.855, "c": 9.283, "beta": 118.25}, "sites": [["Ca", "4i", 0.1389, 0, 0.0219], ["Mg", "4i", 0.0557, 0, 0.3824], ["Mg", "4i", 0.2913, 0, 0.4716], ["Mg", "4i", 0.4116, 0, 0.3072], ["In", "4i", 0.218, 0, 0.7331], ["In", "4i", 0.4508, 0, 0.8239]], "relaxed_in": "r²SCAN", "starting_structure": "a calculated one from the Alexandria database"}, "ground_state": {"method": "r²SCAN", "program": "our DFT code", "energy_above_hull_meV_per_atom": 39, "magnetic_order": "none"}, "notes_on_the_results": {"notes": ["Within 1.5 eV of the Fermi level the density of states, per eV and atom and averaged over about 0.1 eV, is highest (0.56) at the upper end of that range. Within 1.5 eV of the Fermi level it is lowest (0.31) at −0.10 eV.", "The remaining notes are on the crystal's structure and ground state.", "Another structure of this formula, one from Alexandria in space group C2/m too but with its atoms arranged differently, lies 8 meV per atom below the crystal."]}, "run_times": {"this_property": ["Our DFT code, r²SCAN single point with density of states, 2 runs (12 atoms, 8×8×8 k-mesh, 15×15×15 k-mesh for the density of states): 99 s to 1.8 min each on 16 vCPUs (AMD EPYC).", "Of these, the runs added for the analysis of the shells (methods run: r²SCAN) used 28 vCPU-minutes.", "Of these, the runs added for the analysis of the Fermi level (methods run: r²SCAN) used 26 vCPU-minutes.", "A calculation may also rest on runs that weren't added for it."]}}